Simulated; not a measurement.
{"formula": "Ca2ScMoO6", "space_group": "P2_1/c", "property": "band gap and magnetic moments under pressure", "method": {"name": "r²SCAN+U (U = 2.7 eV on Mo), from cells of slightly less and more volume with the shape and atoms relaxed, at 0 K", "program": "dft", "known_error": "In our tests of r²SCAN on nine mostly stiff crystals without moments, the gap's dE/d ln V was on average 1.0 eV from the measured one and its dE/dP 7 meV per GPa, though a soft crystal's error per GPa can be many times that, and those tests say nothing of a magnet's slopes."}, "notes": ["The remaining notes are on the crystal's structure and ground state.", "The gap in r²SCAN+U may be too narrow, but a U on Mo or W can also open a gap in a crystal that is really a metal.", "r²SCAN+U can choose the wrong magnetic order, or give one to a crystal that really has none.", "A U can give moments to a compound with one d electron that really has none, as it does the metal SrVO₃, and VO₂, whose ions really pair."], "caution": "Some of these results are doubtful; see the notes after them.", "values": {"gap_slope_with_pressure_meV_per_GPa": null, "gap_slope_with_log_volume_eV": null, "least_direct_gap_slope_with_log_volume_eV": 1.57, "log_moment_slope_with_log_volume": 0.37, "hydrostatic_bulk_modulus_GPa": 164}, "structure": {"cell": {"a": 5.444, "b": 5.632, "c": 9.607, "beta": 125.09}, "sites": [["Ca", "4e", 0.2431, 0.0535, 0.7518], ["Sc", "2a", 0, 0, 0], ["Mo", "2d", 0.5, 0, 0.5], ["O", "4e", 0.1685, 0.1877, 0.455], ["O", "4e", 0.2554, 0.7047, 0.4485], ["O", "4e", 0.3497, 0.0333, 0.2554]], "relaxed_in": "r²SCAN+U (U = 2.7 eV on Mo)", "starting_structure": "a calculated one from the Alexandria database"}, "ground_state": {"method": "r²SCAN+U", "program": "dft", "energy_above_hull_meV_per_atom": 0, "band_gap_eV": 0.76, "magnetic_order": "ferromagnetic", "kind_of_order_is_decided_in_this_method": false}, "notes_on_the_results": {"notes": ["With 2% less and more volume (steps of 0.02 in ln V), and the shape and atoms relaxed, in the same magnetic order, the pressure changes by +3.42 and −3.15 GPa, which is a bulk modulus of 164 GPa. Each 1% of volume changes a by 0.34%, b by 0.31% and c by 0.34%, and the angles too.", "The r²SCAN+U gap changes by −5 meV when squeezed and by +17 meV when stretched. Those make no single slope. The squeezed side alone gives a dE/d ln V of 0.23 eV and the stretched side 0.84, and neither counts as a result.", "The least direct gap changes by −30 meV when squeezed and by +33 meV when stretched, so its dE/d ln V is 1.57 eV and its dE/dP is −9.5 meV per GPa.", "The integral of the spin density's size, which is 0.12 μB per atom, changes by −0.81% when squeezed and by +0.67% when stretched, so d ln m/d ln V is 0.37. The net moment doesn't change.", "The remaining notes are on the crystal's structure and ground state.", "The magnetic order is undecided, since the lowest states are too close to rank with confidence.", "The gap depends on the order: in r²SCAN+U and on the same k-points, another state, with opposed spins and no net moment, has a gap that is 0.37 eV wider."]}, "run_times": {"this_property": ["r²SCAN+U relaxation in a fixed cell, 7 runs (20 atoms, 160 k-points, spin-polarised): from 23 s (1 step) to 86 s (6 steps) on 16 vCPUs (AMD EPYC), summing to 6.8 min.", "r²SCAN+U single point with band energies, 3 runs (20 atoms, 160 k-points, spin-polarised): from 28 s (bands at 48 k-points) to 37 s (bands at 60 k-points) on 16 vCPUs (AMD EPYC), summing to 95 s.", "Together these used 2.2 vCPU-hours."]}}